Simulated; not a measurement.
{"formula": "In7AlP8", "space_group": "F-43m", "property": "point defect", "of": {"defect": "Mg on Al's site"}, "method": {"name": "DD-RSH-CAM supercell at one k-point, with the atoms held where r²SCAN+rVV10 left them after a search in PBEsol, and corrected for its size", "program": "VASP 6.6.1, with our DFT code for the band gap and the permittivities, and pydefect 0.10.1 for the correction", "known_error": "Four deep acceptors' levels were 0.4 to 1.2 eV deeper than measured."}, "notes": ["Charges from +1 to −1 were calculated, in a supercell of 64 atoms whose images lie 11.7 Å apart. There, at one mean-value k-point, away from Γ, VASP relaxed seven defect structures with PBEsol, and then, with r²SCAN+rVV10, the best at each charge that the defect held. A relaxation stops, often at its first step in the second functional, once it is predicted to gain under 4 meV more in the first or 8 meV in the second, and that gain is counted. One that runs out of steps may have up to 50 meV left. The size correction (after Kumagai and Oba) uses a static permittivity of 12.0.", "Only the nearest neighbours are listed, so longer bonds may be left out.", "A shallow level's depth isn't the hybrid's own, since the model takes its mass and permittivity from the study in r²SCAN.", "The remaining notes are on the crystal's structure and ground state.", "The gap in r²SCAN+rVV10 is typically 20 to 30% too narrow, by our tests."], "caution": "Some of these results are doubtful; see the notes after them.", "structure": {"cell": {"a": 11.663}, "sites": [["In", "4a", 0, 0, 0], ["In", "24g", 0.0006, 0.25, 0.25], ["Al", "4b", 0.5, 0.5, 0.5], ["P", "16e", 0.3806, 0.3806, 0.3806], ["P", "16e", 0.875, 0.875, 0.875]], "relaxed_in": "r²SCAN+rVV10", "starting_structure": "an ordered model of a disordered alloy, made by putting other elements into a structure from the Materials Project or the Crystallography Open Database and relaxing it with the learned potential PET-OMat"}, "values": {"host_band_gap_eV": 1.75, "stable_charges": [0, -1], "transition_levels": [{"charges": "0/-1", "above_valence_band_eV": 0.06, "below_conduction_band_eV": 1.68, "kind": "shallow acceptor"}]}, "ground_state": {"method": "r²SCAN+rVV10", "program": "our DFT code", "energy_above_hull_meV_per_atom": 9, "magnetic_order": "none"}, "notes_on_the_results": {"notes": ["VASP then ran DD-RSH-CAM on two of the defect's structures and on the perfect cell, with the atoms held. Those are the states that were stable in r²SCAN or might become so, and the hybrid hasn't tested any other charge. The valence-band top is the perfect cell's highest level, moved by r²SCAN's step from its k-point to the true top, and the gap of 1.7 eV is DD-RSH-CAM's by our DFT code. DD-RSH-CAM's share of exact exchange falls from 100% at short range to 11% at long range, which is the inverse of the crystal's electronic permittivity, and is half way between at 0.4 Å.", "As the Fermi level rises through the gap, the defect's charge goes from 0 to −1. (0/−1) is shallow: no deeper state of its hole was found, and a hydrogen-like model with a calculated band mass of 0.64 free-electron masses binds it by roughly 0.061 eV. No positive state was found to be stable in the gap.", "Counting from the valence-band top, the study from r²SCAN+rVV10's energies, in HSE06's gap of 1.7 eV, has (0/−1) shallow, about 0.061 eV from the valence-band top by a hydrogen-like model.", "At a charge of −1, it has 4 P at 2.53 Å, where Al had 4 P at 2.41 Å.", "In DD-RSH-CAM some of the charge is in a band at a charge of 0, so that state is left out.", "These further numbers aren't settled. A state at a charge of 0 isn't counted, since some of the charge is in a band. If it is counted, then by DD-RSH-CAM's own states, at 0 and −1, (0/−1) lies 0.15 eV above the valence-band top. The energy of so spread a hole depends on the cell. At its one k-point, the perfect crystal's highest filled level lies 0.14 eV below the valence-band top, and the hole gains up to 0.17 eV by exchange with itself."]}, "run_times": {"this_property": ["Our DFT code, r²SCAN DFPT permittivity and Born charges with their ground state (16 atoms, 4×4×4 k-mesh, 4×4×4 k-mesh for the density and further k-points of its own for the field's response): 43 s on 16 vCPUs (AMD EPYC).", "Our DFT code, RPA@r²SCAN dielectric matrix at one q-point with its ground state (16 atoms, 1 k-point, 1,654 empty bands, 150 eV screening cutoff): 37 s on 16 vCPUs (AMD EPYC).", "Our DFT code, DD-RSH-CAM single point (16 atoms, 4×4×4 k-mesh): 54 s on 16 vCPUs (AMD EPYC).", "Our DFT code, r²SCAN single point, 2 runs (16 atoms): 6 s (3×3×3 k-mesh) and 10 s (5×5×5 k-mesh) on 4 vCPUs (AMD EPYC).", "Our DFT code, r²SCAN single point with band energies, 3 runs (16 atoms): from 11 s (3×3×3 k-mesh, bands at 2 k-points) to 17 s (4×4×4 k-mesh, bands at 4 k-points) on 4 vCPUs (AMD EPYC), summing to 42 s.", "Our DFT code, HSE06 single point (16 atoms, 4×4×4 k-mesh): 47 s on 16 vCPUs (AMD EPYC).", "Our DFT code, r²SCAN DFPT Γ-point phonons, permittivity and Born charges with their ground state (16 atoms, 4×4×4 k-mesh, 4×4×4 k-mesh for the density and further k-points of its own for the field's response): 74 s on 16 vCPUs (AMD EPYC).", "pydefect, finite-size charge corrections, 7 runs: 2 to 3 s each on 4 vCPUs, summing to 18 s.", "Its runs, timed or not, include those on the perfect crystal, and the semilocal search for the defect's structures."]}}